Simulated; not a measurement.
{"formula": "CaV2O6", "space_group": "C2/m", "property": "point defect", "of": {"defect": "V on Ca's site"}, "method": {"name": "DD-RSH-CAM supercell at one k-point, with the atoms held where r²SCAN left them after a search in PBEsol, and corrected for its size", "program": "Our DFT code for the hybrid's energies, with VASP 6.6.1 for the search and the defect's orbitals, our DFT code for the band gap and the permittivities, and pydefect 0.10.1 for the correction", "known_error": "This sort of defect wasn't checked systematically, but donors' levels deeper than 0.1 eV were 0.4 eV from measured ones on average, and anion vacancies' 0.2 eV. Those checks against measurement, and any on this hybrid's levels in the notes, took its energies from VASP, and weren't repeated with our DFT code's, which are used here."}, "notes": ["Charges from +3 to −3 were calculated, in a supercell of 54 atoms whose images lie 9.5 Å apart. There, at one mean-value k-point, away from Γ, VASP relaxed 34 defect structures with PBEsol, and then, with r²SCAN, the best at each charge that the defect held. A relaxation stops, often at its first step in the second functional, once it is predicted to gain under 4 meV more in the first or 8 meV in the second, and that gain is counted. One that runs out of steps may have up to 50 meV left. The size correction (after Kumagai and Oba) uses a static permittivity of 7.4 to 17.5 by axis.", "Where V has a partly filled d or f shell, its levels are less sure, since its structures and spins are r²SCAN's, and a hybrid too can misplace such a shell.", "The remaining notes are on the crystal's structure and ground state.", "In our tests on thirteen oxides of pentavalent V, the gap in r²SCAN was from 13% narrower than the measured one to 30% wider, and more often wider."], "caution": "Some of these results are doubtful; see the notes after them.", "values": {"host_band_gap_eV": 6.41, "stable_charges": [3, 2, 1, -1], "further_charges_may_be_stable": true, "transition_levels": [{"charges": "+3/+2", "above_valence_band_eV": 0.68, "below_conduction_band_eV": 5.73}, {"charges": "+2/+1", "above_valence_band_eV": 2.35, "below_conduction_band_eV": 4.05}, {"charges": "+1/-1", "above_valence_band_eV": 4.19, "below_conduction_band_eV": 2.22}]}, "structure": {"cell": {"a": 10.114, "b": 3.636, "c": 7.131, "beta": 103.5}, "sites": [["Ca", "2a", 0, 0, 0], ["V", "4i", 0.2362, 0, 0.6712], ["O", "4i", 0.0902, 0, 0.7284], ["O", "4i", 0.246, 0, 0.3964], ["O", "4i", 0.3601, 0, 0.874]], "relaxed_in": "r²SCAN", "starting_structure": "a calculated one from the Materials Project"}, "ground_state": {"method": "r²SCAN", "program": "our DFT code", "energy_above_hull_meV_per_atom": 0, "magnetic_order": "none"}, "notes_on_the_results": {"notes": ["VASP then ran DD-RSH-CAM on five of the defect's structures and on the perfect cell, with the atoms held. Those are the states that were stable in r²SCAN or might become so, and the hybrid hasn't tested any other charge. The valence-band top is the perfect cell's highest level, moved by r²SCAN's step from its k-point to the true top, and the gap of 6.4 eV is DD-RSH-CAM's by our DFT code. DD-RSH-CAM's share of exact exchange falls from 100% at short range to 27% at long range, which is the inverse of the crystal's electronic permittivity, and is half way between at 0.4 Å. Where a band edge is made of d levels whose shell isn't full, DD-RSH-CAM's gap can be far too wide: by 1 to 3 eV in the monoxides from MnO to NiO (Liu et al., 2020, J. Phys.: Condens. Matter 32, 015502). In our tests it is 0.7 eV too wide in TiO₂, whose shell is empty, and in LiCoO₂, whose cobalt has no moment, it is 6.5 eV where HSE06 gives 4.2. Our DFT code then ran each of VASP's DD-RSH-CAM supercells again, with its own PAW files, starting from VASP's spins, and sought no other spin. The hybrid's energies and forces, the potentials for its size corrections and the perfect cell's levels are all our DFT code's. VASP's runs give only the shapes and heights of the defect's orbitals, which decide whether a state counts, and the atoms' shares of the spin.", "As the Fermi level rises through the gap, the defect's charge goes from +3 to +2, then +1, then −1. (+3/+2) lies 0.68 eV above the valence-band top and 5.73 eV below the conduction-band bottom. (+2/+1) lies 2.35 eV above the valence-band top and 4.05 eV below the conduction-band bottom. (+1/−1) lies 4.19 eV above the valence-band top and 2.22 eV below the conduction-band bottom. It takes more than one electron at once, but there the charge 0 lies 0.00 eV higher, so near that a negative U isn't shown.", "Counting from the valence-band top, the study from r²SCAN's energies, in HSE06's gap of 4.5 eV, has (+3/+2) at 1.22 eV; (+2/+1) at 2.08 eV; (+1/0) at 3.17 eV; (0/−1) at 3.73 eV. That puts (+3/+2) 3.29 eV, (+2/+1) 2.43 eV, (+1/0) 1.34 eV and (0/−1) 0.77 eV below HSE06's conduction-band bottom. That study's figures are by VASP.", "At a charge of +3, it has 6 O at 1.84 to 1.98 Å, where Ca had 6 O at 2.34 Å. At a charge of +2, with one unpaired electron and 86% of the atoms' spin on one V, it has 6 O at 1.88 to 2.02 Å, where Ca had 6 O at 2.34 Å. At a charge of +1, with two unpaired electrons and 73% of the atoms' spin on one V, it has 6 O at 1.97 to 2.01 Å, where Ca had 6 O at 2.34 Å. At a charge of −1, with four unpaired electrons and 83% of the atoms' spin on three V, it has 6 O at 2.00 to 2.04 Å, where Ca had 6 O at 2.34 Å.", "At a charge of −1, DD-RSH-CAM leaves a force of 4.5 eV/Å, net of any in the perfect cell, on an atom, so that state might gain up to some tenths of an eV by relaxing.", "Places off the site weren't searched at a charge of +3, and so small an ion may lie lower at one. Only the nearest neighbours are listed, so longer bonds may be left out.", "The remaining notes are on the crystal's structure and ground state.", "Only estimates put some other structures of this formula higher, so one may still be lower. They rest partly on stored DFT results in our DFT code's r²SCAN and our DFT code's r²SCAN+rVV10, shifted by a fit to the scale of our DFT code's r²SCAN, and partly on a structure that a learned potential relaxed, and DFT didn't."]}, "run_times": {"this_property": ["Our DFT code, r²SCAN DFPT permittivity and Born charges with their ground state (9 atoms, 100 k-points, 100-point k-mesh for the density and further k-points of its own for the field's response): 8 s on 16 vCPUs (AMD EPYC).", "Our DFT code, RPA@r²SCAN dielectric matrix at one q-point with its ground state (9 atoms, 9 k-points, 1,145 empty bands, 150 eV screening cutoff): 27 s on 16 vCPUs (Intel Xeon).", "Our DFT code, DD-RSH-CAM single point (9 atoms, 50 k-points): 37 s on 16 vCPUs (Intel Xeon).", "Our DFT code, DD-RSH-CAM's screened stand-in single point with band energies (9 atoms, 50 k-points, bands at 4 k-points): 39 s on 16 vCPUs (AMD EPYC).", "Our DFT code, r²SCAN single point (9 atoms, 100 k-points): 4 s on 4 vCPUs (AMD EPYC 9R45).", "Our DFT code, HSE06 single point with band energies (9 atoms, 50 k-points, bands at 4 k-points): 35 s on 16 vCPUs (AMD EPYC).", "Our DFT code, r²SCAN single point with band energies (9 atoms, 162 k-points, bands at 4 k-points): 9 s on 4 vCPUs (AMD EPYC).", "Our DFT code, r²SCAN DFPT Γ-point phonons, permittivity and Born charges with their ground state (9 atoms, 100 k-points, 100-point k-mesh for the density and further k-points of its own for the field's response): 62 s on 4 vCPUs (Intel Xeon Platinum 8488C).", "pydefect, finite-size charge corrections, 42 runs: 2 to 4 s each on 4 vCPUs, summing to 97 s.", "Our DFT code, DD-RSH-CAM single point of a supercell, 6 runs (54 atoms, 1 k-point): from 90 s to 24 min (spin-polarised) on 4 vCPUs (Intel Xeon), summing to 52 min.", "Its runs, timed or not, include those on the perfect crystal, and the semilocal search for the defect's structures."]}}